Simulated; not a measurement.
{"film": "amorphous In–Ga oxide (In:Ga = 2:1)", "defect": "an oxygen vacancy", "series": "Oxygen vacancies in amorphous In–Ga oxide (In:Ga = 2:1), from site to site", "method": "Plane-wave PAW DFT in our DFT code, at the one k-point (¼, ¼, ¼) and at the film's own fixed lattice. r²SCAN found the structures, with the middle of a smooth cutoff at 330 eV in the searches and then at 540 eV. HSE06, DD-PBE0 and HISS are single points at those structures, at 510 eV. DD-PBE0 has 1/ε∞ = 0.259 of exact exchange, by the film's calculated ε∞, and HISS is a double range-separated hybrid. An even number of electrons was relaxed without spin, and then tested for a lower magnetic state in r²SCAN, but in the hybrids only at saddles with a narrow gap. \"HSE06, relaxed\" is no single point, but has each structure converged again in HSE06. At each charge DFT relaxed starting structures about the site, and for a full shell that stayed there a learned potential proposed more. The lowest form at the site was taken, which needn't be the lowest in the cell. Where hops were searched, it then settled, step by step, into any lower minimum that it reaches with its electrons kept, either over less than 0.2 eV or, if that minimum is no hop away, by a way no higher than its lowest hop. Values are for the settled form unless they say otherwise. A vacancy lies at that O site of the perfect film which is left over when all O are matched to those by the least movement, so it can move while trapped electrons stay on some of the same metals. An ionised one often settles at another site, and its main level then includes that move. Annealing, which wasn't done, would let an ionised one find lower sites and the glass close up further about it, and so raise its levels. A formation energy has the Fermi level at the conduction edge, counts O from ½O₂ and H from ½H₂ at rest, and has Kumagai and Oba's correction for a charge's images. A level (q/q′) is the Fermi level at which those charges tie. Levels are counted from the same method's conduction edge in the perfect cell, with its atoms at rest, so a negative one is in the gap and a positive one in the band. That edge is at Γ, from a 2×2×2 mesh. Electrons that spread over more than a quarter of the atoms are the band's, and give no value. Atoms' shares and charges, lengths and harmonic wavenumbers are r²SCAN's. A free energy adds the ideal gas and three modes for each atom that comes or goes, and no other change in the film's vibrations or edges. To see whether the glass itself had relaxed, each full shell's form was undone, with any missing O put back in the best of up to 25 holes. A form one hop away wasn't, and may include such a gain. It's the end of one of the lowest few hops, and others may end lower. In, Ga and Zn count as bonded to O within 2.65, 2.35 and 2.5 Å, and to H within 2.45, 2.2 and 2.25. A bond to O is broken or made if it passes that by 0.15 Å on both sides. Coordinates are in Å from the O, the vacant site, the H or the middle of two H.", "film's_making": "The film is modelled by 8 cubic, periodic and stoichiometric cells of 180 atoms, with no surface and no hydrogen of their own. A learned potential cooled each from a melt, at 10 K/ps from 1,900 to 700 K, at no pressure. r²SCAN relaxed the cells to zero pressure, though a cube keeps a shear stress of about 1 GPa, and aged them: it put a vacancy (neutral, and +2) or a proton at each O, or a hydride beside each metal atom, relaxed, undid that and relaxed again, and kept any form that was over 0.04 eV lower with no O–O or metal–metal bond. A wider search can still find lower ones. A sputtered or ALD film isn't made so, and its structure may differ.", "known_errors": "At 34 sites r²SCAN's search was repeated with twice the effort and another seed. Of their 60 forms, 49 kept their energy within 0.05 eV. Seven came out lower, by up to 0.4 eV (about 30% of r²SCAN's gap), and four higher, by up to 0.75. Forms in five compositions were relaxed again in cells eight times as large, in r²SCAN at the lower cutoff and with no new search. Some bare vacancies then gave their electrons to the band, and fell by 0.4 to 1.5 eV (30% of r²SCAN's gap or more), so the small cell can hold forms that a film wouldn't. They were all three neutral ones whose filled level lay within 0.3 eV of the conduction edge, three of 13 from there to 0.7, and seven of nine at +1 within 0.6, but none of 13 deeper forms. With electrons kept at the defect, 39 levels moved by 0.05 eV (root mean square; 4% of that gap), and 81 formation energies by 0.06, but 20 others, in which more than five atoms move over 0.5 Å, by 0.18 (15%). At the same structures, 16 r²SCAN levels differed in VASP by 0.04 eV, and 40 formation energies by 0.07 (root mean squares; 3 and 5% of the gap). From each method's conduction edge, 29 levels lay on average 0.57 eV higher in r²SCAN than in the RPA with G₀W₀'s edge, and 0.40 higher in HSE06 (19 and 14% of G₀W₀'s gap). DD-PBE0's and HISS's differed from the RPA's by 2 and 5% of it (root mean squares), though their gaps are 17% wider. Where the ionised vacancy barely stays at its site, how far it settles depends on the search. ", "lab_check": "We found no measured thermodynamic level or formation energy of this defect in an amorphous film, so those and their trends with composition are unchecked. In crystalline ZnO, each method makes the vacancy deep, with no stable +1 charge, as is observed. Its filled level's depth there was 32% (1.0 eV) less than its absorption peak's energy in HSE06, which misses our bar of 0.8 eV, and 9 to 11% less in DD-PBE0 and HISS. With no bar set, 53 neutral vacancies' filled levels in amorphous InGaZnO₄ were compared with the mean optical depths of states in two sorts of transistor, which were put down to vacancies only by comparison with DFT. On average HSE06's were 17 and 31% too shallow, DD-PBE0's 36 and 13% too deep, and HISS's within 15%. HSE06's gap of amorphous InGaZnO₄ is 21% under measured ones, and DD-PBE0's and HISS's are 8 to 9% over.", "cell": {"atoms": "In48 Ga24 O108", "side_Å": 13.21, "film's_density_g/cm³": 6.44}, "site": "cell 7, site 164 (InGa2), an O that was chosen at random, apart from its cell's others", "that_O_in_the_perfect_film": {"its_metals_(and_how_many_O_each_has)": "Ga at 1.86 Å (5 O), Ga at 1.94 Å (5 O), In at 2.26 Å (7 O)", "Bader_charge_e": -1.3, "electron's_potential_energy_over_the_mean_at_O_eV": -0.07, "atoms_within_3.5_Å_xyz": "O 0.00 0.00 0.00; Ga 0.75 1.47 -0.84; Ga 0.95 -1.63 0.47; In -0.71 0.86 1.97; O 0.16 -1.49 2.19; In -1.44 -1.73 -1.69; O -0.73 2.68 0.52; O 0.74 -2.35 -1.39; O 2.11 0.47 -1.86; O 2.69 -1.04 0.58; O -2.73 0.41 1.16; O 1.04 1.84 2.41; O -0.13 2.29 -2.26; O -1.81 -2.76 0.18; O -0.57 -0.64 -3.22; O 2.03 2.80 -0.31"}, "cell's_gap_eV": {"r²SCAN": 1.38, "HSE06": 2.38, "DD-PBE0": 3.15, "HISS": 3.3, "HSE06, relaxed": 2.45}, "calculated_static_permittivity_in_the_correction": 14.8, "charges": [{"charge": "+2", "starting_structures": "29, of which 2 went to another place or bonding", "film's_change": {"furthest_move": "Ga by 1.13 Å", "move_over_0.5_Å": "4 Ga, 4 O and 2 In", "bonds_broken": "5 In–O and 1 Ga–O", "bonds_made": "3 In–O and 3 Ga–O"}, "atoms_within_3.5_Å_xyz": "O 1.88 0.30 -1.69; Ga 1.14 -2.25 0.59; In -0.95 1.24 2.20; O -2.58 0.42 1.00; O 0.71 -2.42 -1.26; O 2.55 -1.07 0.67; In -1.42 -1.86 -1.71; Ga 1.31 2.01 -1.71; O 0.18 -2.03 2.14; O 1.02 1.79 2.30; O -0.40 2.21 -2.23; O -1.00 2.93 0.82; O -0.56 -0.67 -3.19; O -1.88 -2.82 0.23; Ga 3.35 -0.32 -0.80", "formation_energy_eV": {"r²SCAN": 2.63, "HSE06": 2.63, "DD-PBE0": 3.32, "HISS": 3.53, "HSE06, relaxed": 2.73}, "of_which_the_images'_correction_in_r²SCAN_eV": 0.12, "a_lower_form_one_hop_away": {"hop": "the vacancy moves", "barrier_in_r²SCAN_eV": 0.92, "formation_energy_eV": {"r²SCAN": 2.49, "HSE06": 2.55, "DD-PBE0": 3.24, "HISS": 3.56, "HSE06, relaxed": 2.66}}}, {"charge": "+1", "starting_structures": "3, of which 3 gave electrons to the conduction band", "no_form": "r²SCAN found none here, and the hybrids weren't tried."}, {"charge": "0", "starting_structures": "34, of which 15 gave electrons to the conduction band", "trapped_electrons": {"of_the_highest_filled_level": "Ga with 3 O has 27% (and gains 0.78 e), Ga with 4 O has 7% (and gains 0.20 e)", "closest_of_those_metals": "Ga–Ga at 3.27 Å, against 3.37 in the perfect film"}, "film's_change": {"furthest_move": "O by 0.27 Å"}, "atoms_within_3.5_Å_xyz": "Ga 0.76 1.38 -0.72; Ga 1.00 -1.66 0.45; In -0.72 0.93 2.05; O 0.11 -1.27 2.03; O 0.71 -2.30 -1.35; O 2.13 0.45 -1.87; O -0.79 2.71 0.60; O -2.66 0.40 1.12; In -1.50 -1.81 -1.78; O 2.72 -1.04 0.56; O -0.09 2.30 -2.17; O 1.03 1.89 2.46; O -0.58 -0.62 -3.19; O -1.83 -2.77 0.15; O 2.04 2.81 -0.28", "trapped_electrons'_Kohn–Sham_level_eV": {"r²SCAN": -0.17, "HSE06": -0.52, "DD-PBE0": -1.19, "HISS": -0.85, "HSE06, relaxed": -0.81}, "formation_energy_eV": {"r²SCAN": 4.41, "HSE06": 4.25, "DD-PBE0": 4.3, "HISS": 4.77, "HSE06, relaxed": 4.24}}], "level_(+2/0)_from_the_conduction_edge_eV": {"r²SCAN": 0.89, "HSE06": 0.81, "DD-PBE0": 0.49, "HISS": 0.62, "HSE06, relaxed": 0.76}, "that_level_with_the_lower_forms_one_hop_away_eV": {"r²SCAN": 0.96, "HSE06": 0.85, "DD-PBE0": 0.53, "HISS": 0.6, "HSE06, relaxed": 0.79}, "stable_charge_at_the_conduction_edge,_before_any_hop": {"r²SCAN": "+2", "HSE06": "+2", "DD-PBE0": "+2", "HISS": "+2", "HSE06, relaxed": "+2"}, "those_methods_agree_on_it": true, "notes": ["At charge +2, the film doesn't go back once the defect is undone, but in r²SCAN stays 0.69 eV over where it began.", "At charge 0, in r²SCAN, the highest filled level lies over the conduction edge or within 0.3 eV of it, so in a larger cell the band may take its electrons.", "At charge 0, r²SCAN's search found a way under 0.2 eV high on which it gives electrons to the conduction band."], "note_on_the_runs": "A run of rough relaxations has up to four, with the time of all and the steps of the longest.", "run_times": ["rough r²SCAN relaxations of a search, in our DFT code, 35 runs (179 to 180 atoms): 69 to 802 s each on 8 vCPUs (AMD EPYC, Intel Xeon).", "relaxations with a learned potential, and not DFT, 2 runs (179 atoms): 7 to 8 s each on one shared H100.", "r²SCAN relaxation and single point, in our DFT code, 3 runs (179 to 180 atoms): 203 to 455 s each on 8 vCPUs (AMD EPYC, Intel Xeon).", "single points in HSE06, DD-PBE0, HISS, with the search for lower states, in our DFT code, 2 runs (179 atoms): 787 to 2,297 s each on 16 vCPUs (AMD EPYC, Intel Xeon).", "HSE06 relaxation and single point, in our DFT code, 2 runs (179 atoms): 695 to 1,278 s each on 16 vCPUs (Intel Xeon).", "the molecule O₂ in each method, in our DFT code (2 atoms): 82 s on one H200.", "r²SCAN force constants by finite differences, in our DFT code (180 atoms): 248 s on 8 vCPUs (AMD EPYC).", "rough r²SCAN relaxations of a search, in our DFT code (180 atoms): 7 s on one H200.", "r²SCAN relaxation and single point, in our DFT code (180 atoms): 15 s on one H200.", "single points in HSE06, DD-PBE0, HISS, with the search for lower states, in our DFT code (180 atoms): 40 s on one H200.", "HSE06 relaxation and single point, in our DFT code (180 atoms): 25 s on one H200.", "single points in r²SCAN, HSE06, DD-PBE0, HISS, with the search for lower states, in our DFT code (180 atoms): 129 s on one H200.", "single points in HSE06, with the search for lower states, in our DFT code (180 atoms): 40 s on one H200."]}